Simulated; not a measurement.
{"formula": "FeInF3", "space_group": "I4/mcm", "property": "band gap and magnetic moments under pressure", "method": {"name": "r²SCAN+U (U = 2.5 eV on Fe), from cells of slightly less and more volume with the shape and atoms relaxed, at 0 K", "program": "dft", "known_error": "In our tests of r²SCAN on nine mostly stiff crystals without moments, the gap's dE/d ln V was on average 1.0 eV from the measured one and its dE/dP 7 meV per GPa, though a soft crystal's error per GPa can be many times that, and those tests say nothing of a magnet's slopes."}, "notes": ["The remaining notes are on the crystal's structure and ground state.", "In our tests on five chlorides and bromides, the gap in r²SCAN with a U was up to 1.5 eV too narrow. We have tested no fluoride, whose gap may be several eV too narrow.", "r²SCAN+U can choose the wrong magnetic order, or give one to a crystal that really has none.", "With a U, an order of the d orbitals can distort a crystal far more than it really does."], "caution": "Some of these results are doubtful; see the notes after them.", "structure": {"cell": {"a": 5.867, "c": 8.506}, "sites": [["Fe", "4d", 0, 0.5, 0], ["In", "4a", 0, 0, 0.25], ["F", "4b", 0, 0.5, 0.25], ["F", "8h", 0.2417, 0.7417, 0]], "relaxed_in": "r²SCAN+U (U = 2.5 eV on Fe)", "starting_structure": "a calculated one from the Open Quantum Materials Database"}, "values": {"gap_slope_with_pressure_meV_per_GPa": -13.7, "gap_slope_with_log_volume_eV": 1.04, "least_direct_gap_slope_with_log_volume_eV": 1.0, "log_moment_slope_with_log_volume": 0.06, "hydrostatic_bulk_modulus_GPa": 75.8}, "ground_state": {"method": "r²SCAN+U", "program": "dft", "energy_above_hull_meV_per_atom": 70, "band_gap_eV": 2.3, "magnetic_order": "antiferromagnetic"}, "notes_on_the_results": {"notes": ["With 2% less and more volume (steps of 0.02 in ln V), and the shape and atoms relaxed, in the same magnetic order, the pressure changes by +1.59 and −1.44 GPa, which is a bulk modulus of 75.8 GPa. Each 1% of volume changes a by 0.32% and c by 0.37%.", "The r²SCAN+U gap changes by −21 meV when squeezed and by +21 meV when stretched, so dE/d ln V is 1.04 eV and dE/dP is −13.7 meV per GPa.", "The least direct gap changes by −20 meV when squeezed and by +20 meV when stretched, so its dE/d ln V is 1.00 eV and its dE/dP is −13.3 meV per GPa.", "The integral of the spin density's size, which is 0.78 μB per atom, changes by −0.12% when squeezed and by +0.12% when stretched, so d ln m/d ln V is 0.06.", "Its elastic constants didn't settle whether the structure is mechanically stable, and these results are for it with its symmetry kept.", "The remaining notes are on the crystal's structure and ground state.", "The crystal's relaxation began in space group Fmmm with 10 atoms in the primitive cell, and ended within 0.03 Å of the higher symmetry of space group I4/mcm."]}, "run_times": {"this_property": ["r²SCAN+U relaxation in a fixed cell, 7 runs (10 atoms, 315 k-points, spin-polarised): from 15 s (1 step) to 40 s (4 steps) on 16 vCPUs (AMD EPYC), summing to 2.9 min.", "r²SCAN+U single point with band energies, 3 runs (10 atoms, 315 k-points, bands at 77 k-points, spin-polarised): 14 to 15 s each on 16 vCPUs (AMD EPYC), summing to 44 s.", "Together these used 59 vCPU-minutes."]}}